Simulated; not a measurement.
{"formula": "LiPbUS4", "space_group": "Imma", "property": "refractive index and optical absorption", "method": {"name": "r²SCAN by independent particles, moved to HSE06's gap, without excitons, local fields, phonons or spin–orbit coupling", "program": "dft", "known_error": "We have no test on magnets, and in our tests on 54 other crystals with direct gaps over 1.2 eV, it missed the refractive index measured below the gap by 3% on average."}, "notes": ["Spin–orbit coupling, which is left out, splits a partly filled f shell, and may change the gap and this spectrum markedly.", "The onsets share the error of HSE06's gap. We have no test on such magnets, and in our tests on four magnetic dioxides of actinides HSE06 missed the measured gap by 0.3 eV on average.", "The remaining notes are on the crystal's structure and ground state.", "A partly filled 5f shell has several states in r²SCAN, and a calculation can end in one that is up to 0.1 eV per atom above the lowest, with another gap and another ranking of the magnetic orders.", "The ground state's moments on uranium are the spins alone, without the orbital moments that spin–orbit coupling brings. The real moments on uranium, and their order, may be quite different, or they may vanish.", "r²SCAN puts the filled 5f levels of uranium too high and the empty ones too low, so the real gap may be much wider than r²SCAN's.", "With spin–orbit coupling a gap in r²SCAN is usually too narrow, so it needn't be nearer the real one than the gap without.", "r²SCAN can choose the wrong magnetic order, or give one to a crystal that really has none."], "caution": "Some of these results are doubtful; see the notes after them.", "values": {"refractive_index_at_long_wavelengths": 2.82, "electronic_permittivity": 7.97, "refractive_index_at_589_nm": 3.21, "refractive_index_at_589_nm_by_polarisation": {"along a": 3.26, "along b": 3.09, "along c": 3.28}, "birefringence_at_long_wavelengths": 0.257, "birefringence_at_589_nm": 0.188, "abbe_number": null, "onset_of_direct_absorption_at_1_per_μm_eV": 1.66, "onset_above_band_gap_eV": 0.07, "onset_of_direct_absorption_at_10_per_μm_eV": 2.27, "direct_absorption_at_589_nm_per_μm": 7.7, "efficiency_of_an_ideal_solar_cell_0.5_μm_thick_by_direct_absorption_percent": 28.0}, "structure": {"cell": {"a": 8.312, "b": 9.099, "c": 9.035}, "sites": [["Li", "4a", 0, 0, 0], ["Pb", "4e", 0, 0.25, 0.6831], ["U", "4c", 0.25, 0.25, 0.25], ["S", "8h", 0, 0.066, 0.2739], ["S", "8i", 0.2039, 0.25, 0.9706]], "relaxed_in": "r²SCAN", "starting_structure": "a calculated one from the Alexandria database"}, "ground_state": {"method": "r²SCAN", "program": "dft", "energy_above_hull_meV_per_atom": 51, "magnetic_order": "antiferromagnetic"}, "notes_on_the_results": {"notes": ["Every transition is moved up by 0.76 eV, which makes the least direct gap 1.66 eV, as in HSE06. The band gap in HSE06 is 1.60 eV, and without phonons nothing is absorbed between the two.", "The transition across r²SCAN's least direct gap is weak: its Kane energy 2|p|²/m is 0.08 eV, as a mean over polarisations (0.03 along a, 0.00 along b and 0.22 along c). The first transition at that point whose mean Kane energy is 1 eV or more lies 2.54 eV higher.", "The polarisations' onsets lie close together: their spread, from where one reaches 1 per μm to where all do, is 0.03 eV.", "Up to 9 eV, the mean ε₂, smoothed by 0.1 eV, has peaks of 9.1 at 5.2 eV and 9.7 at 6.0 eV.", "Light of 589 nm lies above the direct gap, so the index there is the real part of a complex one, which we haven't tested and which can change fast with the wavelength. The mean index rises by 0.0299 from 656 to 486 nm, for an Abbe number of 74.0, which doesn't count, since the crystal absorbs at or near those wavelengths.", "Sunlight (AM1.5G) offers 25.6 mA/cm² above the band gap of 1.60 eV, of which a film 500 nm thick on a mirror, with no reflection at its front, absorbs 23.5 by direct transitions. With only the radiative loss of a perfect absorber with that gap, a film's efficiency would be 28.0%.", "In a magnet one shift for all transitions is crude, and those within an ion's own shell, which colour many such crystals, are missing. With Pb and uranium, spin–orbit coupling could lower the edge by anything from almost nothing to about 1.2 eV, and no value from this spectrum is corrected for that. If p, d or f levels of Pb and uranium form a band edge, spin–orbit coupling mixes them, which can brighten a weak or forbidden transition, though not one that parity forbids. r²SCAN misplaces the f levels of uranium, so the transitions from or to them are unreliable.", "The order of its spins splits polarisations that the given structure makes alike, so the spread of the onsets is unsure, and the birefringence may owe something to that order."]}, "run_times": {"this_property": ["HSE06 single point with band energies, 2 runs (28 atoms, 16 k-points, bands at 5 k-points, spin-polarised): 13 to 19 min each on 32 vCPUs (Intel Xeon).", "PBEsol+U single point, 2 runs (28 atoms, 4 k-points, spin-polarised): 30 to 76 s each on 4 vCPUs (Intel Xeon).", "PBEsol+U search for the lowest filling of the orbitals (28 atoms, 4 k-points, spin-polarised, light settings): 62 s on 4 vCPUs (Intel Xeon).", "r²SCAN single point with independent-particle optics, 2 runs (28 atoms, 64 k-points, spin-polarised): 1.9 min (1 k-point for the optics, 90 empty bands) and 66 min (173 empty bands, k·p interpolation between the k-points) on 16 vCPUs (Intel Xeon).", "Together these used 36 vCPU-hours."]}}